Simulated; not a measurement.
{"formula": "SrCd2As2", "space_group": "P-3m1", "property": "surface energy and band edges", "of": {"face": "(1 0 -1 2)", "termination": "half a plane of Sr, with Cd at 0.19 Å beneath it as cut"}, "method": {"name": "r²SCAN+rVV10 on a slab, with HSE06 for the band edges that are marked so", "program": "dft", "known_error": "In our tests on ten faces, ionisation energies were on average 0.4 eV off in HSE06 and 0.8 in r²SCAN, and up to 1.1 and 1.7 too low (MgO), and seven faces' affinities 0.3 and 0.4 eV off on average, and up to 0.9 and 1.2; the surface energy is untested."}, "notes": ["The cut leaves half of one plane on each side, and a face that ends in a whole plane can have very different values.", "The slab is bare and stoichiometric. A learned potential (PET-OMat) chose its cut and starting positions, from which r²SCAN+rVV10 relaxed it, with its middle held. A reconstruction may have been missed."], "caution": "The crystal's structure or ground state is in some doubt; see the notes after the results.", "structure": {"cell": {"a": 4.454, "c": 7.401}, "sites": [["Sr", "1a", 0, 0, 0], ["Cd", "2d", "1/3", "2/3", 0.3682], ["As", "2d", "1/3", "2/3", 0.7499]], "relaxed_in": "r²SCAN+rVV10", "starting_structure": "a calculated one from the Materials Project", "slab": {"atoms": 80, "thickness_A": 21.4, "surface_cell": {"a": 8.91, "b": 10.69, "gamma": 90.0}}}, "values": {"surface_energy_J_per_m2": 0.81, "ionisation_energy_eV": 3.47, "electron_affinity_eV": 2.78, "ionisation_energy_hse06_eV": 3.55, "electron_affinity_hse06_eV": 2.62, "gap_at_face_eV": 0.69, "tensile_surface_stress_averaged_over_directions_N_per_m": 0.2, "outer_atoms_move_out_from_slab_middle_A": {"Sr": -0.14}}, "ground_state": {"method": "r²SCAN+rVV10", "program": "dft", "energy_above_hull_meV_per_atom": 0, "magnetic_order": "none"}, "notes_on_the_results": {"notes": ["The cut breaks 10.5 Sr–As (3.17 Å) and 4.2 Cd–As (2.72 Å) bonds per nm², besides 2.1 Cd–Cd (3.23 Å) contacts, for the two new faces together.", "Another cut of this face gives 0.77 J/m².", "The remaining notes are on the crystal's structure and ground state.", "At its size, the gap in r²SCAN+rVV10 is typically 20 to 40% too narrow, by our tests, and can be under half the real one."]}, "run_times": {"this_property": ["The learned potential PET-OMat, first guess at the structure, which DFT may not use (5 atoms): 14 s on 4 vCPUs (AMD EPYC).", "The learned potential PET-OMat, screening and relaxations of candidate slabs, 3 runs (at most 128 atoms): from 28 s (1 face) to 2.9 min (12 faces) on 16 vCPUs, summing to 4.4 min.", "r²SCAN+rVV10 relaxation in a fixed cell (25 atoms, 15 k-points, cell with vacuum, 4 steps): 46 s on 4 vCPUs (Intel Xeon 6975P-C).", "r²SCAN+rVV10 single point, 4 runs: from 6 s (5 atoms, 280 k-points) to 62 s (25 atoms, 28 k-points, cell with vacuum) on 4 vCPUs, summing to 92 s.", "r²SCAN+rVV10 relaxation in a fixed cell, 6 runs (cell with vacuum): from 15 s (15 atoms, 25 k-points, 2 steps) to 82 s (80 atoms, 9 k-points, 4 steps) on 16 vCPUs, summing to 4.2 min.", "r²SCAN+rVV10 relaxation in a fixed cell (10 atoms, 25 k-points, cell with vacuum, 4 steps): 16 s on 4 vCPUs (AMD EPYC).", "r²SCAN+rVV10 single point, 8 runs: from 10 s (10 atoms, 156 k-points) to 80 s (80 atoms, 12 k-points, cell with vacuum) on 16 vCPUs, summing to 4.4 min.", "r²SCAN+rVV10 single point, 4 runs (cell with vacuum): from 9 s (10 atoms, 16 k-points) to 33 s (25 atoms, 8 k-points) on 4 vCPUs (AMD EPYC), summing to 71 s.", "r²SCAN+rVV10 single point with band energies, 4 runs (cell with vacuum): from 8 s (15 atoms, 49 k-points, bands at 16 k-points) to 2.7 min (80 atoms, 12 k-points, bands at 14 k-points) on 16 vCPUs (AMD EPYC), summing to 5.4 min.", "r²SCAN+rVV10 single point with band energies, 2 runs (5 atoms, bands at 1 k-point): 5 s (144 k-points) and 6 s (196 k-points) on 4 vCPUs (AMD EPYC).", "HSE06 single point (5 atoms, 144 k-points): 13 s on 16 vCPUs (Intel Xeon).", "HSE06 single point, 4 runs (cell with vacuum): from 11 s (10 atoms, 16 k-points) to 3.9 min (60 atoms, 4 k-points) on 16 vCPUs (AMD EPYC), summing to 7.7 min.", "Together these used 7.3 vCPU-hours.", "These runs were for 4 cuts of its faces together."]}}